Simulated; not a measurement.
{"formula": "Au2Zn", "space_group": "I4/mmm", "property": "orbital make-up of the electronic states", "method": {"name": "r²SCAN, with Löwdin's projections of the states", "program": "our DFT code", "known_error": "In our tests on 61 crystals, our DFT code and VASP agreed within 0.05 eV on a centre and 1 point on a share nine times in ten, but another choice of orbitals often changes a share by 10 to 60% of itself, and typically moves a centre by 0.1 eV, or by 0.3 for an early metal's d and 0.7 for a metal's p."}, "notes": ["Our DFT code projects the states on free atoms' orbitals, made orthogonal by Löwdin's method, and our own script averages over energy, so counts and shares are approximate.", "A shell's centre is the mean energy of the middle 80% of its filled states, over all its element's atoms, and its marks are the means around their 10% and 90% points. Its count includes its share of the bonds, so a formally empty shell has one too.", "In our tests against measurement (in arXiv:1505.05245 and arXiv:2007.11150), r²SCAN put the d states of Zn and Cd 1.6 to 3.2 eV too high.", "Energies are from the Fermi level, and states are counted down to −12 eV, or −17 for Zn 3d. A shell may have gaps between its marks, so its centre is a mean and needn't be a level. Weight in a distant band can pull a mark far out, and the centre too.", "Densities of states are of both spins, and are converged to about 5%, except beside narrow peaks and in dips. Those at the Fermi level are averaged over about 0.1 eV, so beside a steep edge they take in its tail.", "These states are calculated without spin–orbit coupling, which would split Au 5d."], "caution": "Some of these results are doubtful; see the notes after them.", "structure": {"cell": {"a": 3.013, "c": 10.744}, "sites": [["Au", "4e", 0, 0, 0.3458], ["Zn", "2a", 0, 0, 0]], "relaxed_in": "r²SCAN", "starting_structure": "a calculated one from the Alexandria database"}, "values": {"filled_shells": {"Au 5d": {"electrons_per_atom": 9.8, "centre_eV": -4.77, "lower_mark_eV": -6.7, "upper_mark_eV": -3.1}, "Zn 3d": {"electrons_per_atom": 10.0, "centre_eV": -7.88, "lower_mark_eV": -8.3, "upper_mark_eV": -6.7}}, "states_at_the_fermi_level_per_eV_per_atom": 0.25, "mean_states_per_eV_per_atom_in_ranges_from_the_fermi_level": {"−1.5 to 0 eV": 0.28, "−0.3 to 0 eV": 0.25, "0 to 0.3 eV": 0.25, "0 to 1.5 eV": 0.24}, "shares_at_the_fermi_level_percent": {"Au 5d": 18, "Zn 3d": 1, "the rest": 81}, "states_at_the_fermi_level_per_eV_per_atom_of_its_element": {"Au 5d": 0.066, "Zn 3d": 0.006}}, "ground_state": {"method": "r²SCAN", "program": "our DFT code", "energy_above_hull_meV_per_atom": 7, "magnetic_order": "none"}, "notes_on_the_results": {"notes": ["Within 1.5 eV of the Fermi level the density of states, per eV and atom and averaged over about 0.1 eV, is highest (0.30) at −1.30 eV. Within 1.5 eV of the Fermi level it is lowest (0.21) at the upper end of that range.", "The rest of the states lies in shells that aren't named, such as most elements' outer s, or in no orbital, as between the atoms. At the Fermi level it is so large that the named shells are a poor description. Most metals' empty p shells aren't projected on, so their neighbours' counts and shares take in part of that weight.", "The remaining notes are on the crystal's structure and ground state.", "The crystal's relaxation began in space group Cmcm with 6 atoms in the primitive cell, and ended within 0.03 Å of the higher symmetry of space group I4/mmm."]}, "run_times": {"this_property": ["Our DFT code, r²SCAN single point with density of states (3 atoms, 12×12×12 k-mesh, 23×23×23 k-mesh for the density of states): 36 s on 4 vCPUs (Intel Xeon)."]}}